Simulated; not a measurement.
{"formula": "TaFePd14", "space_group": "P4/mmm", "property": "magnetic ground state among collinear orders", "method": {"name": "r²SCAN", "program": "dft", "known_error": "On metals of V to Ni other than oxides and halides in our tests, it told rightly whether a magnet has a net moment or is an antiferromagnet in 82 of 96, made strong magnets' net moments 14% too large on average, and gave moments to 13 of 22 that have no magnetic order. Its competing phases and elements may have used any of our builds. Put on one zero, their energies agreed within 0.13 meV per atom in nine of ten, but about one magnetic run in fifty ended in another state."}, "notes": ["The moments are spins alone, and a site's is that within a sphere whose radius is about 0.4 of its atom's shortest bond.", "A label such as Pd2 counts that element's sites, in the structure's order.", "The values with spin–orbit coupling rest on a further run, with no atom moved and the spins started along c. All the others leave it out.", "Moments that are too large can reverse the polarisation's sign, as they do in iron.", "r²SCAN puts the magnetic metals Cr, Fe and Co too low in energy beside many of their compounds, so one that has been made can seem unstable, most of all where that element is among its competing phases.", "In our tests r²SCAN made most magnetic metals' net moments too large, a few by over half. A weak moment can be several times too large, and even a large one may not be real."], "caution": "Some of these results are doubtful; see the notes after them.", "values": {"magnetic_order": "ferromagnetic", "kind_of_order_is_decided_in_this_method": true, "net_moment_μB_per_formula_unit": 4.76, "magnetisation_T": 0.23, "site_moments_μB": {"Ta": -0.08, "Fe": 3.58, "Pd2": 0.05, "Pd3": 0.13, "Pd4": 0.13, "Pd5": 0.12}, "spin_polarisation_at_fermi_level_percent": -26, "with_spin_orbit": {"sizes_of_spin_moments_μB": {"Fe": 3.59}, "net_spin_moment_μB_per_formula_unit": 4.71}, "without_it_on_the_same_k_points": {"sizes_of_spin_moments_μB": {"Fe": 3.59}, "net_spin_moment_μB_per_formula_unit": 4.77}, "list_of_orders": [{"order": "parallel spins", "energy_meV_per_magnetic_atom": 0}, {"order": "spins opposed in all of the Fe–Fe pairs at 5.55 Å and none at 7.74 Å", "energy_meV_per_magnetic_atom": 15.4}, {"order": "spins opposed in half of the Fe–Fe pairs at 5.55 Å and all at 7.74 Å", "energy_meV_per_magnetic_atom": 16.5}, {"order": "spins opposed in 1/4 of the Fe–Fe pairs at 5.55 Å and none at 7.74 Å", "energy_meV_per_magnetic_atom": 21}]}, "structure": {"cell": {"a": 5.549, "c": 7.742}, "sites": [["Ta", "1a", 0, 0, 0], ["Fe", "1c", 0.5, 0.5, 0], ["Pd", "1b", 0, 0, 0.5], ["Pd", "1d", 0.5, 0.5, 0.5], ["Pd", "2e", 0, 0.5, 0.5], ["Pd", "2f", 0, 0.5, 0], ["Pd", "8r", 0.2497, 0.2497, 0.2418]], "relaxed_in": "r²SCAN", "starting_structure": "a calculated one from the Alexandria database"}, "ground_state": {"method": "r²SCAN", "program": "dft", "energy_above_hull_meV_per_atom": 36}, "notes_on_the_results": {"notes": ["By their coarse meshes of k-points, the list's energies can be several meV off.", "The polarisation is averaged over about 0.1 eV, and is negative since it favours the minority spin.", "This is the lowest state found from eight collinear starts. The list's distances and energies, per Fe, are from rougher runs with fewer k-points, on the structure relaxed from parallel spins. With the full k-points, and relaxed only where that promised a gain, the best other state lies 16.8 meV per Fe higher. The list leaves out further states, from +29 up."]}}